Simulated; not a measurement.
{"formula": "ScPdSn", "space_group": "P-62m", "property": "Mössbauer parameters", "of": {"nucleus": "119Sn"}, "method": {"name": "r²SCAN", "program": "dft", "known_error": "In our tests its isomer shifts missed 27 measured ones by 0.12 mm/s on average, and its splittings were typically a quarter off, and too large for tin(II)."}, "notes": ["The parameters are for atoms at rest. Velocities are for the γ ray of 23.87 keV. The splitting has the sign of eQVzz, for the excited level's tabulated quadrupole moment Q of −132 mb (Stone, IAEA, INDC(NDS)-0833, 2021). A site's number counts its element's sites in the structure's order.", "The isomer shift is against CaSnO₃ or SnO₂, from the density at the nucleus by a straight line that is fitted to the measured shifts of 27 sites. How well it ranks similar crystals hasn't been tested.", "Spin–orbit coupling is left out, which can move the gradients at and beside Sn. In our tests it moved some heavy elements' by next to nothing, and Bi's in Bi₂Se₃ by over half."], "structure": {"cell": {"a": 6.971, "c": 4.243}, "sites": [["Sc", "3f", 0.4373, 0, 0], ["Pd", "3g", 0.755, 0, 0.5], ["Sn", "1a", 0, 0, 0], ["Sn", "2d", "1/3", "2/3", 0.5]], "relaxed_in": "r²SCAN", "starting_structure": "a guess, made by putting other elements into a known structure and scaling its cell"}, "values": {"sites": {"Sn1": {"isomer_shift_mm_per_s": 1.63, "quadrupole_splitting_mm_per_s": 0.67, "Vzz_1e21_V_per_m2": -8.04, "asymmetry": 0, "Vzz_axis": "along c"}, "Sn2": {"isomer_shift_mm_per_s": 1.69, "quadrupole_splitting_mm_per_s": 0.86, "Vzz_1e21_V_per_m2": -10.4, "asymmetry": 0, "Vzz_axis": "along c"}}, "mean_isomer_shift_mm_per_s": 1.67}, "ground_state": {"method": "r²SCAN", "program": "dft", "energy_above_hull_meV_per_atom": 69, "magnetic_order": "none"}, "notes_on_the_results": {"notes": ["By Löwdin's projections, Sn1's valence shell holds 1.41 s and 3.17 p electrons, of which the p orbital along the axis of Vzz holds 1.08 electrons, and the two across it 1.04 each on average; Sn2's valence shell holds 1.39 s and 3.33 p electrons, of which the p orbital along the axis of Vzz holds 1.19 electrons, and the two across it 1.07 each on average. These counts move charge from anions to cations, so they compare only between sites with like neighbours, and to about 0.03 electron. In our tests an imbalance of under 0.2 electron followed the gradient poorly. In a few test crystals an s electron was worth about +3.6 mm/s of shift, and a p electron −0.4.", "The remaining notes are on the crystal's structure and ground state.", "The crystal lies 69 meV per atom above another structure of this formula, one from the Materials Project in space group P-62c."]}, "run_times": {"this_property": ["r²SCAN single point with electric field gradients (9 atoms, 2,736 k-points): 28 s on 16 vCPUs (Intel Xeon).", "r²SCAN single point with electric field gradients (9 atoms, 1,215 k-points): 54 s on 4 vCPUs (Intel Xeon).", "r²SCAN single point (9 atoms, 588 k-points): 42 s on 4 vCPUs (Intel Xeon).", "Together these used 14 vCPU-minutes."]}}